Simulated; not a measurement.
{"material": "amorphous Ti₀.₉Nb₀.₁O₁.₂₅N₀.₅₃ on GaN", "family": "amorphous insulators on GaN and silicon carbide", "design": {"channel": "GaN", "host": "Ti", "guest": "Nb", "share": 0.1, "nitrogen": 0.3}, "what": "one periodic stack of amorphous Ti₀.₉Nb₀.₁O₁.₂₅N₀.₅₃ and GaN(0001), with two interfaces", "formula": "Ga120Nb4Ti36H18N144O55", "method": "Quenched from the melt with the learned potential PET-MAD, and partly relaxed in r²SCAN with the channel's inner planes held. The barriers use this stack's line-up, HSE06 edges for the channel, and dielectric-dependent PBE0 edges for the vibrating glass. The channel is two mirrored halves, whose backs are capped with hydrogen and face each other across a gap.", "check_against_measurements": {"summary": "Barriers for holes were compared with 18 photoemission values from three groups, mostly of simple oxides on GaN. A change of insulator within one group's values was 0.63 eV off, against 1.03 eV for predicting no change, but among the metal oxides alone it was hardly better than predicting no change. Barriers for electrons failed the same check (1.6 eV off, no better than no change), and oxynitrides, the interface's own dipole and the other properties are unchecked.", "properties": {"barrier for holes": {"bar": "missed, with an error in a change of 0.63 eV, where 0.5 was allowed and predicting no change gives 1.03", "least_change_taken_as_resolved": "0.65 eV"}}, "failed": {"barrier for electrons": "an error in a change of 1.63 eV, against a bar of 0.50 and 1.60 for predicting no change"}}, "known_limit": "Against 12 measured cases on GaN and SiC, ten of this method's conduction edges were within about 0.8 eV, as often high as low. MgO's was about 3 eV too low, and that of an oxide of Al and Ti 1.5 eV too high. So a change in the barrier for electrons between insulators was no better than predicting none.", "caveats": ["By our own rule, a cell is partly crystallised if its cations' strongest Bragg peak is over half a perfect crystal's. Glassy ones have 0.15 to 0.4 of it, and some lie between.", "The hybrid's gaps of these glasses can miss those of real films by about 2 eV either way. Silica's is 9.9 eV against a measured 8.9 (Afanas'ev and Stesmans, 2000), and MgO's barriers on GaN are 2.3 eV for holes and 0.1 for electrons, against a measured 1.2 and 2.8 (Supardan and colleagues, 2019)."], "against_photoemission": "This very pair wasn't compared. In the check's TiO₂ on GaN, the insulator's conduction edge over the channel's valence edge is 0.53 eV above one group's measured value, and the barrier for holes is 0.34 eV above one group's measured value. Nitrogen moves the valence edge, and this design may miss by another amount.", "quench_ps": 13.8, "partly_crystallised": false, "strongest_bragg_peak_of_the_cations": 0.495, "barriers_ev": {"electrons": -0.067, "holes": 0.128}, "r2scan_gap_at_one_k_point_ev": 1.764, "largest_force_left_ev_angstrom": 0.415, "structure_from_learned_potential": {"lattice_angstrom": [[9.567, 5.524, 0.0], [-9.567, 5.524, 0.0], [0.0, 0.0, 43.852]], "sites_fractional": [["Ga", 0.9937, 0.4946, 0.64], ["Ga", 0.1588, 0.8269, 0.642], ["Ga", 0.9972, 0.9957, 0.6383], ["Ga", 0.1675, 0.3382, 0.6381], ["Ga", 0.3267, 0.6659, 0.6421], ["Ga", 0.3279, 0.1676, 0.6414], ["Ga", 0.4939, 0.497, 0.64], ["Ga", 0.6607, 0.8272, 0.6385], ["Ga", 0.4972, 0.9979, 0.6381], ["Ga", 0.6582, 0.3279, 0.6394], ["Ga", 0.8249, 0.6609, 0.6394], ["Ga", 0.8281, 0.1655, 0.6385], ["N", 0.1612, 0.663, 0.626], ["N", 0.3266, 0.9978, 0.6275], ["N", 0.1625, 0.1671, 0.6254], ["N", 0.3334, 0.5052, 0.6247], ["N", 0.4938, 0.8291, 0.6249], ["N", 0.4928, 0.331, 0.6249], ["N", 0.6603, 0.6619, 0.6243], ["N", 0.8291, 0.997, 0.6261], ["N", 0.6622, 0.1641, 0.6236], ["N", 0.8269, 0.4947, 0.6257], ["N", 0.995, 0.8276, 0.6246], ["N", 0.9968, 0.33, 0.6246], ["Ga", 0.1665, 0.6664, 0.5813], ["Ga", 0.3318, 0.9997, 0.5815], ["Ga", 0.1668, 0.1671, 0.5807], ["Ga", 0.3344, 0.5018, 0.5806], ["Ga", 0.4986, 0.832, 0.5806], ["Ga", 0.499, 0.3332, 0.5807], ["Ga", 0.6658, 0.6656, 0.5803], ["Ga", 0.8328, 0.9996, 0.5807], ["Ga", 0.6662, 0.1666, 0.5799], ["Ga", 0.8326, 0.4993, 0.5809], ["Ga", 0.9997, 0.832, 0.5806], ["Ga", 0.9998, 0.3332, 0.5803], ["N", 0.0, 0.5, 0.566], ["N", 0.1667, 0.8333, 0.566], ["N", 0.0, 0.0, 0.566], ["N", 0.1667, 0.3333, 0.566], ["N", 0.3333, 0.6667, 0.566], ["N", 0.3333, 0.1667, 0.566], ["N", 0.5, 0.5, 0.566], ["N", 0.6667, 0.8333, 0.566], ["N", 0.5, 0.0, 0.566], ["N", 0.6667, 0.3333, 0.566], ["N", 0.8333, 0.6667, 0.566], ["N", 0.8333, 0.1667, 0.566], ["Ga", 0.0, 0.5, 0.5214], ["Ga", 0.1667, 0.8333, 0.5214], ["Ga", 0.0, 0.0, 0.5214], ["Ga", 0.1667, 0.3333, 0.5214], ["Ga", 0.3333, 0.6667, 0.5214], ["Ga", 0.3333, 0.1667, 0.5214], ["Ga", 0.5, 0.5, 0.5214], ["Ga", 0.6667, 0.8333, 0.5214], ["Ga", 0.5, 0.0, 0.5214], ["Ga", 0.6667, 0.3333, 0.5214], ["Ga", 0.8333, 0.6667, 0.5214], ["Ga", 0.8333, 0.1667, 0.5214], ["N", 0.1667, 0.6667, 0.5068], ["N", 0.3333, 1.0, 0.5068], ["N", 0.1667, 0.1667, 0.5068], ["N", 0.3333, 0.5, 0.5068], ["N", 0.5, 0.8333, 0.5068], ["N", 0.5, 0.3333, 0.5068], ["N", 0.6667, 0.6667, 0.5068], ["N", 0.8333, 1.0, 0.5068], ["N", 0.6667, 0.1667, 0.5068], ["N", 0.8333, 0.5, 0.5068], ["N", 0.0, 0.8333, 0.5068], ["N", 1.0, 0.3333, 0.5068], ["Ga", 0.1667, 0.6667, 0.4621], ["Ga", 0.3333, 1.0, 0.4621], ["Ga", 0.1667, 0.1667, 0.4621], ["Ga", 0.3333, 0.5, 0.4621], ["Ga", 0.5, 0.8333, 0.4621], ["Ga", 0.5, 0.3333, 0.4621], ["Ga", 0.6667, 0.6667, 0.4621], ["Ga", 0.8333, 1.0, 0.4621], ["Ga", 0.6667, 0.1667, 0.4621], ["Ga", 0.8333, 0.5, 0.4621], ["Ga", 0.0, 0.8333, 0.4621], ["Ga", 1.0, 0.3333, 0.4621], ["N", 0.0, 0.5, 0.4475], ["N", 0.1667, 0.8333, 0.4475], ["N", 0.0, 0.0, 0.4475], ["N", 0.1667, 0.3333, 0.4475], ["N", 0.3333, 0.6667, 0.4475], ["N", 0.3333, 0.1667, 0.4475], ["N", 0.5, 0.5, 0.4475], ["N", 0.6667, 0.8333, 0.4475], ["N", 0.5, 0.0, 0.4475], ["N", 0.6667, 0.3333, 0.4475], ["N", 0.8333, 0.6667, 0.4475], ["N", 0.8333, 0.1667, 0.4475], ["Ga", 0.0, 0.5, 0.4029], ["Ga", 0.1667, 0.8333, 0.4029], ["Ga", 0.0, 0.0, 0.4029], ["Ga", 0.1667, 0.3333, 0.4029], ["Ga", 0.3333, 0.6667, 0.4029], ["Ga", 0.3333, 0.1667, 0.4029], ["Ga", 0.5, 0.5, 0.4029], ["Ga", 0.6667, 0.8333, 0.4029], ["Ga", 0.5, 0.0, 0.4029], ["Ga", 0.6667, 0.3333, 0.4029], ["Ga", 0.8333, 0.6667, 0.4029], ["Ga", 0.8333, 0.1667, 0.4029], ["N", 0.1667, 0.6667, 0.3883], ["N", 0.3333, 1.0, 0.3883], ["N", 0.1667, 0.1667, 0.3883], ["N", 0.3333, 0.5, 0.3883], ["N", 0.5, 0.8333, 0.3883], ["N", 0.5, 0.3333, 0.3883], ["N", 0.6667, 0.6667, 0.3883], ["N", 0.8333, 1.0, 0.3883], ["N", 0.6667, 0.1667, 0.3883], ["N", 0.8333, 0.5, 0.3883], ["N", 0.0, 0.8333, 0.3883], ["N", 1.0, 0.3333, 0.3883], ["H", 0.3333, 1.0, 0.3651], ["H", 0.1667, 0.1667, 0.3651], ["H", 0.3333, 0.5, 0.3651], ["H", 0.5, 0.8333, 0.3651], ["H", 0.6667, 0.6667, 0.3651], ["H", 0.6667, 0.1667, 0.3651], ["H", 0.8333, 0.5, 0.3651], ["H", 0.0, 0.8333, 0.3651], ["H", 1.0, 0.3333, 0.3651], ["Ga", 0.0015, 0.5011, 0.9997], ["Ga", 0.1635, 0.8382, 0.9989], ["Ga", 0.0021, 0.0068, 0.0001], ["Ga", 0.1698, 0.337, 0.0005], ["Ga", 0.3326, 0.6721, 0.9985], ["Ga", 0.335, 0.172, 0.0003], ["Ga", 0.5023, 0.5032, 0.9996], ["Ga", 0.6697, 0.8373, 0.0001], ["Ga", 0.499, 0.0015, 0.001], ["Ga", 0.6646, 0.3336, 0.0022], ["Ga", 0.8362, 0.6714, 0.9987], ["Ga", 0.8352, 0.1716, 0.9988], ["N", 0.1655, 0.6712, 0.0137], ["N", 0.3313, 0.0029, 0.0146], ["N", 0.17, 0.1721, 0.0151], ["N", 0.3368, 0.5075, 0.0139], ["N", 0.4997, 0.8344, 0.0139], ["N", 0.4991, 0.3361, 0.0157], ["N", 0.6687, 0.6695, 0.0141], ["N", 0.8349, 0.0054, 0.0152], ["N", 0.6669, 0.1671, 0.0148], ["N", 0.8349, 0.5019, 0.0141], ["N", 0.9989, 0.8374, 0.0145], ["N", 0.0027, 0.336, 0.0147], ["Ga", 0.1667, 0.6674, 0.0586], ["Ga", 0.3327, 0.0003, 0.0591], ["Ga", 0.1671, 0.1673, 0.0594], ["Ga", 0.3342, 0.5014, 0.0588], ["Ga", 0.4999, 0.833, 0.0589], ["Ga", 0.4994, 0.3335, 0.0597], ["Ga", 0.6672, 0.667, 0.0587], ["Ga", 0.8338, 0.001, 0.0591], ["Ga", 0.6672, 0.1664, 0.0593], ["Ga", 0.8341, 0.5008, 0.0589], ["Ga", 0.9998, 0.8338, 0.0589], ["Ga", 0.0002, 0.3333, 0.0591], ["N", 0.0, 0.5, 0.0738], ["N", 0.1667, 0.8333, 0.0738], ["N", 0.0, 0.0, 0.0738], ["N", 0.1667, 0.3333, 0.0738], ["N", 0.3333, 0.6667, 0.0738], ["N", 0.3333, 0.1667, 0.0738], ["N", 0.5, 0.5, 0.0738], ["N", 0.6667, 0.8333, 0.0738], ["N", 0.5, 0.0, 0.0738], ["N", 0.6667, 0.3333, 0.0738], ["N", 0.8333, 0.6667, 0.0738], ["N", 0.8333, 0.1667, 0.0738], ["Ga", 0.0, 0.5, 0.1184], ["Ga", 0.1667, 0.8333, 0.1184], ["Ga", 0.0, 0.0, 0.1184], ["Ga", 0.1667, 0.3333, 0.1184], ["Ga", 0.3333, 0.6667, 0.1184], ["Ga", 0.3333, 0.1667, 0.1184], ["Ga", 0.5, 0.5, 0.1184], ["Ga", 0.6667, 0.8333, 0.1184], ["Ga", 0.5, 0.0, 0.1184], ["Ga", 0.6667, 0.3333, 0.1184], ["Ga", 0.8333, 0.6667, 0.1184], ["Ga", 0.8333, 0.1667, 0.1184], ["N", 0.1667, 0.6667, 0.133], ["N", 0.3333, 1.0, 0.133], ["N", 0.1667, 0.1667, 0.133], ["N", 0.3333, 0.5, 0.133], ["N", 0.5, 0.8333, 0.133], ["N", 0.5, 0.3333, 0.133], ["N", 0.6667, 0.6667, 0.133], ["N", 0.8333, 1.0, 0.133], ["N", 0.6667, 0.1667, 0.133], ["N", 0.8333, 0.5, 0.133], ["N", 0.0, 0.8333, 0.133], ["N", 1.0, 0.3333, 0.133], ["Ga", 0.1667, 0.6667, 0.1777], ["Ga", 0.3333, 1.0, 0.1777], ["Ga", 0.1667, 0.1667, 0.1777], ["Ga", 0.3333, 0.5, 0.1777], ["Ga", 0.5, 0.8333, 0.1777], ["Ga", 0.5, 0.3333, 0.1777], ["Ga", 0.6667, 0.6667, 0.1777], ["Ga", 0.8333, 1.0, 0.1777], ["Ga", 0.6667, 0.1667, 0.1777], ["Ga", 0.8333, 0.5, 0.1777], ["Ga", 0.0, 0.8333, 0.1777], ["Ga", 1.0, 0.3333, 0.1777], ["N", 0.0, 0.5, 0.1923], ["N", 0.1667, 0.8333, 0.1923], ["N", 0.0, 0.0, 0.1923], ["N", 0.1667, 0.3333, 0.1923], ["N", 0.3333, 0.6667, 0.1923], ["N", 0.3333, 0.1667, 0.1923], ["N", 0.5, 0.5, 0.1923], ["N", 0.6667, 0.8333, 0.1923], ["N", 0.5, 0.0, 0.1923], ["N", 0.6667, 0.3333, 0.1923], ["N", 0.8333, 0.6667, 0.1923], ["N", 0.8333, 0.1667, 0.1923], ["Ga", 0.0, 0.5, 0.2369], ["Ga", 0.1667, 0.8333, 0.2369], ["Ga", 0.0, 0.0, 0.2369], ["Ga", 0.1667, 0.3333, 0.2369], ["Ga", 0.3333, 0.6667, 0.2369], ["Ga", 0.3333, 0.1667, 0.2369], ["Ga", 0.5, 0.5, 0.2369], ["Ga", 0.6667, 0.8333, 0.2369], ["Ga", 0.5, 0.0, 0.2369], ["Ga", 0.6667, 0.3333, 0.2369], ["Ga", 0.8333, 0.6667, 0.2369], ["Ga", 0.8333, 0.1667, 0.2369], ["N", 0.1667, 0.6667, 0.2515], ["N", 0.3333, 1.0, 0.2515], ["N", 0.1667, 0.1667, 0.2515], ["N", 0.3333, 0.5, 0.2515], ["N", 0.5, 0.8333, 0.2515], ["N", 0.5, 0.3333, 0.2515], ["N", 0.6667, 0.6667, 0.2515], ["N", 0.8333, 1.0, 0.2515], ["N", 0.6667, 0.1667, 0.2515], ["N", 0.8333, 0.5, 0.2515], ["N", 0.0, 0.8333, 0.2515], ["N", 1.0, 0.3333, 0.2515], ["H", 0.3333, 1.0, 0.2748], ["H", 0.1667, 0.1667, 0.2748], ["H", 0.3333, 0.5, 0.2748], ["H", 0.5, 0.8333, 0.2748], ["H", 0.6667, 0.6667, 0.2748], ["H", 0.6667, 0.1667, 0.2748], ["H", 0.8333, 0.5, 0.2748], ["H", 0.0, 0.8333, 0.2748], ["H", 1.0, 0.3333, 0.2748], ["N", 0.9984, 0.6862, 0.7382], ["Ti", 0.4482, 0.5894, 0.7715], ["Ti", 0.7448, 0.6384, 0.8651], ["O", 0.0219, 0.9801, 0.6799], ["O", 0.8089, 0.284, 0.732], ["O", 0.7865, 0.773, 0.7342], ["N", 0.831, 0.829, 0.8532], ["O", 0.3401, 0.4983, 0.9126], ["O", 0.6401, 0.3181, 0.9602], ["N", 0.5858, 0.6558, 0.8467], ["N", 0.1385, 0.5023, 0.7305], ["Ti", 0.5101, 0.9249, 0.7736], ["O", 0.6578, 0.1724, 0.9133], ["Ti", 0.0131, 0.159, 0.8043], ["O", 0.0661, 0.5559, 0.783], ["O", 0.1589, 0.7049, 0.9084], ["O", 0.3943, 0.898, 0.8084], ["O", 0.5968, 0.4683, 0.7307], ["O", 0.2049, 0.2254, 0.8066], ["Ti", 0.3692, 0.3589, 0.9313], ["Ti", 0.1329, 0.1216, 0.7091], ["O", 0.3007, 0.0667, 0.7919], ["N", 0.1566, 0.8527, 0.9547], ["O", 0.5893, 0.9591, 0.7331], ["Nb", 0.1392, 0.4362, 0.7749], ["Ti", 0.0926, 0.6839, 0.8655], ["N", 0.1233, 0.792, 0.6852], ["Ti", 0.2036, 0.5016, 0.9342], ["N", 0.8009, 0.9854, 0.8984], ["Ti", 0.9661, 0.6385, 0.7836], ["O", 0.3345, 0.1817, 0.9566], ["O", 0.674, 0.4488, 0.8458], ["N", 0.2446, 0.3942, 0.857], ["Ti", 0.385, 0.5536, 0.8366], ["O", 0.3944, 0.2365, 0.848], ["N", 0.0584, 0.9667, 0.7364], ["Ti", 0.65, 0.1567, 0.7027], ["Ti", 0.1534, 0.0317, 0.9338], ["O", 0.0717, 0.5218, 0.8546], ["N", 0.7994, 0.6629, 0.6822], ["O", 0.49, 0.6638, 0.7281], ["O", 0.5446, 0.1909, 0.7335], ["O", 0.6424, 0.1015, 0.7838], ["O", 0.9252, 0.6546, 0.8798], ["Ti", 0.7007, 0.8343, 0.8215], ["O", 0.2097, 0.3676, 0.9583], ["O", 0.019, 0.3276, 0.8155], ["O", 0.075, 0.8581, 0.7837], ["O", 0.052, 0.7231, 0.8254], ["Ti", 0.9647, 0.3321, 0.7073], ["N", 0.0162, 0.0352, 0.9571], ["Nb", 0.9645, 0.7939, 0.7055], ["O", 0.3655, 0.6981, 0.8512], ["Ti", 0.84, 0.0149, 0.9422], ["Ti", 0.3079, 0.8539, 0.9341], ["O", 0.5259, 0.9876, 0.6799], ["O", 0.8444, 0.2435, 0.8677], ["O", 0.3078, 0.186, 0.7415], ["Ti", 0.9561, 0.9706, 0.8767], ["O", 0.0477, 0.381, 0.9069], ["O", 0.0147, 0.4783, 0.9573], ["Ti", 0.2272, 0.9788, 0.7556], ["Ti", 0.6763, 0.2664, 0.767], ["Ti", 0.3631, 0.2737, 0.7816], ["O", 0.6784, 0.6404, 0.9026], ["O", 0.0277, 0.1983, 0.7102], ["O", 0.5475, 0.1049, 0.8588], ["O", 0.3082, 0.6807, 0.9553], ["N", 0.3251, 0.6846, 0.6872], ["N", 0.6075, 0.2799, 0.6808], ["N", 0.8407, 0.6515, 0.9553], ["O", 0.1231, 0.0022, 0.8459], ["O", 0.5128, 0.8726, 0.8955], ["N", 0.8438, 0.1805, 0.9552], ["O", 0.0166, 0.148, 0.8532], ["Ti", 0.221, 0.2167, 0.859], ["N", 0.5423, 0.2925, 0.7879], ["Ti", 0.6528, 0.4741, 0.8032], ["O", 0.9827, 0.4669, 0.6815], ["O", 0.2001, 0.177, 0.9015], ["Ti", 0.1916, 0.9191, 0.823], ["Ti", 0.6966, 0.0899, 0.8796], ["O", 0.3495, 0.0155, 0.913], ["Ti", 0.8877, 0.341, 0.9304], ["N", 0.3039, 0.5639, 0.7971], ["Nb", 0.1719, 0.7042, 0.7193], ["Ti", 0.4362, 0.8861, 0.8487], ["Ti", 0.2998, 0.5127, 0.7082], ["Ti", 0.0434, 0.349, 0.8596], ["O", 0.8137, 0.1866, 0.6804], ["N", 0.3072, 0.8586, 0.7442], ["N", 0.8685, 0.9661, 0.7948], ["Ti", 0.9007, 0.855, 0.7693], ["O", 0.1995, 0.392, 0.6789], ["O", 0.6362, 0.7978, 0.6808], ["N", 0.6452, 0.9303, 0.8468], ["O", 0.6945, 0.8642, 0.9586], ["O", 0.3115, 0.1891, 0.6839], ["Ti", 0.6477, 0.6298, 0.7082], ["Nb", 0.6831, 0.503, 0.9348], ["Ti", 0.5462, 0.273, 0.8675], ["O", 0.4857, 0.4848, 0.683], ["O", 0.4667, 0.9965, 0.9591], ["Ti", 0.9979, 0.7263, 0.9254], ["O", 0.8135, 0.4511, 0.9159], ["N", 0.4833, 0.4794, 0.7979], ["Ti", 0.489, 0.3037, 0.7074], ["N", 0.0158, 0.8864, 0.9075], ["O", 0.8011, 0.6763, 0.7913], ["N", 0.5145, 0.4797, 0.9566], ["O", 0.3062, 0.4241, 0.7498], ["O", 0.5633, 0.793, 0.7856], ["Ti", 0.5077, 0.1624, 0.9341], ["O", 0.8017, 0.45, 0.7832], ["Ti", 0.5125, 0.8263, 0.7026], ["O", 0.2598, 0.87, 0.8584], ["O", 0.0325, 0.2366, 0.7667], ["N", 0.5082, 0.3214, 0.907], ["Ti", 0.6304, 0.8112, 0.8841]]}, "structure_after_r2scan": {"lattice_angstrom": [[9.567, 5.524, 0.0], [-9.567, 5.524, 0.0], [0.0, 0.0, 43.852]], "sites_fractional": [["Ga", 0.9968, 0.4984, 0.6397], ["Ga", 0.1582, 0.827, 0.6404], ["Ga", 0.9966, 0.9962, 0.6377], ["Ga", 0.1659, 0.3388, 0.6381], ["Ga", 0.3279, 0.668, 0.6418], ["Ga", 0.3298, 0.1706, 0.6437], ["Ga", 0.4931, 0.5016, 0.6394], ["Ga", 0.6608, 0.8295, 0.6399], ["Ga", 0.4996, 0.9992, 0.6405], ["Ga", 0.6587, 0.3302, 0.6409], ["Ga", 0.825, 0.6622, 0.6387], ["Ga", 0.8301, 0.1684, 0.6376], ["N", 0.1633, 0.6649, 0.6249], ["N", 0.3296, 0.001, 0.6287], ["N", 0.1647, 0.168, 0.6261], ["N", 0.3307, 0.5052, 0.6243], ["N", 0.4957, 0.8325, 0.6255], ["N", 0.4932, 0.3334, 0.6261], ["N", 0.6603, 0.6655, 0.6241], ["N", 0.8288, 0.998, 0.626], ["N", 0.6612, 0.1656, 0.6245], ["N", 0.8274, 0.4953, 0.6258], ["N", 0.9945, 0.8291, 0.624], ["N", 0.9975, 0.3328, 0.624], ["Ga", 0.1668, 0.6663, 0.5808], ["Ga", 0.3329, 0.0006, 0.5821], ["Ga", 0.1675, 0.1674, 0.581], ["Ga", 0.3336, 0.5017, 0.5804], ["Ga", 0.4989, 0.8327, 0.581], ["Ga", 0.4989, 0.3332, 0.5813], ["Ga", 0.6657, 0.6665, 0.5803], ["Ga", 0.8323, 0.9993, 0.5807], ["Ga", 0.6655, 0.1667, 0.5804], ["Ga", 0.8325, 0.499, 0.581], ["Ga", 0.9995, 0.8322, 0.5801], ["Ga", 0.0001, 0.3338, 0.5801], ["N", 0.0, 0.5, 0.566], ["N", 0.1667, 0.8333, 0.566], ["N", 0.0, 0.0, 0.566], ["N", 0.1667, 0.3333, 0.566], ["N", 0.3333, 0.6667, 0.566], ["N", 0.3333, 0.1667, 0.566], ["N", 0.5, 0.5, 0.566], ["N", 0.6667, 0.8333, 0.566], ["N", 0.5, 0.0, 0.566], ["N", 0.6667, 0.3333, 0.566], ["N", 0.8333, 0.6667, 0.566], ["N", 0.8333, 0.1667, 0.566], ["Ga", 0.0, 0.5, 0.5214], ["Ga", 0.1667, 0.8333, 0.5214], ["Ga", 0.0, 0.0, 0.5214], ["Ga", 0.1667, 0.3333, 0.5214], ["Ga", 0.3333, 0.6667, 0.5214], ["Ga", 0.3333, 0.1667, 0.5214], ["Ga", 0.5, 0.5, 0.5214], ["Ga", 0.6667, 0.8333, 0.5214], ["Ga", 0.5, 0.0, 0.5214], ["Ga", 0.6667, 0.3333, 0.5214], ["Ga", 0.8333, 0.6667, 0.5214], ["Ga", 0.8333, 0.1667, 0.5214], ["N", 0.1667, 0.6667, 0.5068], ["N", 0.3333, 1.0, 0.5068], ["N", 0.1667, 0.1667, 0.5068], ["N", 0.3333, 0.5, 0.5068], ["N", 0.5, 0.8333, 0.5068], ["N", 0.5, 0.3333, 0.5068], ["N", 0.6667, 0.6667, 0.5068], ["N", 0.8333, 1.0, 0.5068], ["N", 0.6667, 0.1667, 0.5068], ["N", 0.8333, 0.5, 0.5068], ["N", 0.0, 0.8333, 0.5068], ["N", 1.0, 0.3333, 0.5068], ["Ga", 0.1667, 0.6667, 0.4621], ["Ga", 0.3333, 1.0, 0.4621], ["Ga", 0.1667, 0.1667, 0.4621], ["Ga", 0.3333, 0.5, 0.4621], ["Ga", 0.5, 0.8333, 0.4621], ["Ga", 0.5, 0.3333, 0.4621], ["Ga", 0.6667, 0.6667, 0.4621], ["Ga", 0.8333, 1.0, 0.4621], ["Ga", 0.6667, 0.1667, 0.4621], ["Ga", 0.8333, 0.5, 0.4621], ["Ga", 0.0, 0.8333, 0.4621], ["Ga", 1.0, 0.3333, 0.4621], ["N", 0.0, 0.5, 0.4475], ["N", 0.1667, 0.8333, 0.4475], ["N", 0.0, 0.0, 0.4475], ["N", 0.1667, 0.3333, 0.4475], ["N", 0.3333, 0.6667, 0.4475], ["N", 0.3333, 0.1667, 0.4475], ["N", 0.5, 0.5, 0.4475], ["N", 0.6667, 0.8333, 0.4475], ["N", 0.5, 0.0, 0.4475], ["N", 0.6667, 0.3333, 0.4475], ["N", 0.8333, 0.6667, 0.4475], ["N", 0.8333, 0.1667, 0.4475], ["Ga", 0.0, 0.5, 0.4029], ["Ga", 0.1667, 0.8333, 0.4029], ["Ga", 0.0, 0.0, 0.4029], ["Ga", 0.1667, 0.3333, 0.4029], ["Ga", 0.3333, 0.6667, 0.4029], ["Ga", 0.3333, 0.1667, 0.4029], ["Ga", 0.5, 0.5, 0.4029], ["Ga", 0.6667, 0.8333, 0.4029], ["Ga", 0.5, 0.0, 0.4029], ["Ga", 0.6667, 0.3333, 0.4029], ["Ga", 0.8333, 0.6667, 0.4029], ["Ga", 0.8333, 0.1667, 0.4029], ["N", 0.1667, 0.6667, 0.3883], ["N", 0.3333, 1.0, 0.3883], ["N", 0.1667, 0.1667, 0.3883], ["N", 0.3333, 0.5, 0.3883], ["N", 0.5, 0.8333, 0.3883], ["N", 0.5, 0.3333, 0.3883], ["N", 0.6667, 0.6667, 0.3883], ["N", 0.8333, 1.0, 0.3883], ["N", 0.6667, 0.1667, 0.3883], ["N", 0.8333, 0.5, 0.3883], ["N", 0.0, 0.8333, 0.3883], ["N", 1.0, 0.3333, 0.3883], ["H", 0.3333, 1.0, 0.3651], ["H", 0.1667, 0.1667, 0.3651], ["H", 0.3333, 0.5, 0.3651], ["H", 0.5, 0.8333, 0.3651], ["H", 0.6667, 0.6667, 0.3651], ["H", 0.6667, 0.1667, 0.3651], ["H", 0.8333, 0.5, 0.3651], ["H", 0.0, 0.8333, 0.3651], ["H", 1.0, 0.3333, 0.3651], ["Ga", 0.004, 0.4969, 0.9982], ["Ga", 0.164, 0.8344, 0.9996], ["Ga", 0.0038, 0.005, 0.0005], ["Ga", 0.1721, 0.3342, 0.0005], ["Ga", 0.3352, 0.6709, 0.9993], ["Ga", 0.3366, 0.1688, 0.0009], ["Ga", 0.504, 0.4998, 1.0], ["Ga", 0.6721, 0.8354, 0.0004], ["Ga", 0.5004, 0.999, 0.001], ["Ga", 0.6654, 0.3288, 0.0026], ["Ga", 0.8374, 0.6668, 0.9986], ["Ga", 0.8362, 0.168, 0.9964], ["N", 0.1662, 0.6673, 0.0138], ["N", 0.3328, 0.9997, 0.0148], ["N", 0.1722, 0.1702, 0.0154], ["N", 0.3386, 0.5056, 0.0141], ["N", 0.5025, 0.8332, 0.0141], ["N", 0.5009, 0.3328, 0.0162], ["N", 0.6708, 0.6671, 0.0141], ["N", 0.8367, 0.0047, 0.0149], ["N", 0.6695, 0.1634, 0.0145], ["N", 0.8369, 0.4974, 0.0138], ["N", 0.9993, 0.8344, 0.0146], ["N", 0.0031, 0.3315, 0.0138], ["Ga", 0.1662, 0.6665, 0.0586], ["Ga", 0.3329, 0.9999, 0.0592], ["Ga", 0.1673, 0.1672, 0.0595], ["Ga", 0.3343, 0.5011, 0.0588], ["Ga", 0.5003, 0.833, 0.059], ["Ga", 0.4996, 0.3332, 0.0599], ["Ga", 0.6676, 0.6668, 0.0588], ["Ga", 0.834, 0.0016, 0.0589], ["Ga", 0.6678, 0.1658, 0.0591], ["Ga", 0.8346, 0.5003, 0.0587], ["Ga", 0.9996, 0.8333, 0.059], ["Ga", 0.9997, 0.3325, 0.0585], ["N", 0.0, 0.5, 0.0738], ["N", 0.1667, 0.8333, 0.0738], ["N", 0.0, 0.0, 0.0738], ["N", 0.1667, 0.3333, 0.0738], ["N", 0.3333, 0.6667, 0.0738], ["N", 0.3333, 0.1667, 0.0738], ["N", 0.5, 0.5, 0.0738], ["N", 0.6667, 0.8333, 0.0738], ["N", 0.5, 0.0, 0.0738], ["N", 0.6667, 0.3333, 0.0738], ["N", 0.8333, 0.6667, 0.0738], ["N", 0.8333, 0.1667, 0.0738], ["Ga", 0.0, 0.5, 0.1184], ["Ga", 0.1667, 0.8333, 0.1184], ["Ga", 0.0, 0.0, 0.1184], ["Ga", 0.1667, 0.3333, 0.1184], ["Ga", 0.3333, 0.6667, 0.1184], ["Ga", 0.3333, 0.1667, 0.1184], ["Ga", 0.5, 0.5, 0.1184], ["Ga", 0.6667, 0.8333, 0.1184], ["Ga", 0.5, 0.0, 0.1184], ["Ga", 0.6667, 0.3333, 0.1184], ["Ga", 0.8333, 0.6667, 0.1184], ["Ga", 0.8333, 0.1667, 0.1184], ["N", 0.1667, 0.6667, 0.133], ["N", 0.3333, 1.0, 0.133], ["N", 0.1667, 0.1667, 0.133], ["N", 0.3333, 0.5, 0.133], ["N", 0.5, 0.8333, 0.133], ["N", 0.5, 0.3333, 0.133], ["N", 0.6667, 0.6667, 0.133], ["N", 0.8333, 1.0, 0.133], ["N", 0.6667, 0.1667, 0.133], ["N", 0.8333, 0.5, 0.133], ["N", 0.0, 0.8333, 0.133], ["N", 1.0, 0.3333, 0.133], ["Ga", 0.1667, 0.6667, 0.1777], ["Ga", 0.3333, 1.0, 0.1777], ["Ga", 0.1667, 0.1667, 0.1777], ["Ga", 0.3333, 0.5, 0.1777], ["Ga", 0.5, 0.8333, 0.1777], ["Ga", 0.5, 0.3333, 0.1777], ["Ga", 0.6667, 0.6667, 0.1777], ["Ga", 0.8333, 1.0, 0.1777], ["Ga", 0.6667, 0.1667, 0.1777], ["Ga", 0.8333, 0.5, 0.1777], ["Ga", 0.0, 0.8333, 0.1777], ["Ga", 1.0, 0.3333, 0.1777], ["N", 0.0, 0.5, 0.1923], ["N", 0.1667, 0.8333, 0.1923], ["N", 0.0, 0.0, 0.1923], ["N", 0.1667, 0.3333, 0.1923], ["N", 0.3333, 0.6667, 0.1923], ["N", 0.3333, 0.1667, 0.1923], ["N", 0.5, 0.5, 0.1923], ["N", 0.6667, 0.8333, 0.1923], ["N", 0.5, 0.0, 0.1923], ["N", 0.6667, 0.3333, 0.1923], ["N", 0.8333, 0.6667, 0.1923], ["N", 0.8333, 0.1667, 0.1923], ["Ga", 0.0, 0.5, 0.2369], ["Ga", 0.1667, 0.8333, 0.2369], ["Ga", 0.0, 0.0, 0.2369], ["Ga", 0.1667, 0.3333, 0.2369], ["Ga", 0.3333, 0.6667, 0.2369], ["Ga", 0.3333, 0.1667, 0.2369], ["Ga", 0.5, 0.5, 0.2369], ["Ga", 0.6667, 0.8333, 0.2369], ["Ga", 0.5, 0.0, 0.2369], ["Ga", 0.6667, 0.3333, 0.2369], ["Ga", 0.8333, 0.6667, 0.2369], ["Ga", 0.8333, 0.1667, 0.2369], ["N", 0.1667, 0.6667, 0.2515], ["N", 0.3333, 1.0, 0.2515], ["N", 0.1667, 0.1667, 0.2515], ["N", 0.3333, 0.5, 0.2515], ["N", 0.5, 0.8333, 0.2515], ["N", 0.5, 0.3333, 0.2515], ["N", 0.6667, 0.6667, 0.2515], ["N", 0.8333, 1.0, 0.2515], ["N", 0.6667, 0.1667, 0.2515], ["N", 0.8333, 0.5, 0.2515], ["N", 0.0, 0.8333, 0.2515], ["N", 1.0, 0.3333, 0.2515], ["H", 0.3333, 1.0, 0.2748], ["H", 0.1667, 0.1667, 0.2748], ["H", 0.3333, 0.5, 0.2748], ["H", 0.5, 0.8333, 0.2748], ["H", 0.6667, 0.6667, 0.2748], ["H", 0.6667, 0.1667, 0.2748], ["H", 0.8333, 0.5, 0.2748], ["H", 0.0, 0.8333, 0.2748], ["H", 1.0, 0.3333, 0.2748], ["N", 0.9905, 0.6736, 0.736], ["Ti", 0.4626, 0.5587, 0.7689], ["Ti", 0.7604, 0.6079, 0.8681], ["O", 0.0151, 0.9765, 0.6793], ["O", 0.8327, 0.2918, 0.7314], ["O", 0.7919, 0.774, 0.7326], ["N", 0.8368, 0.8023, 0.856], ["O", 0.3609, 0.4989, 0.9143], ["O", 0.6351, 0.2992, 0.9609], ["N", 0.609, 0.6188, 0.8434], ["N", 0.1429, 0.497, 0.7301], ["Ti", 0.6182, 0.9306, 0.7814], ["O", 0.6269, 0.1622, 0.9058], ["Ti", 0.0281, 0.1517, 0.8058], ["O", 0.0844, 0.5569, 0.7834], ["O", 0.1745, 0.7076, 0.9076], ["O", 0.4644, 0.8898, 0.8016], ["O", 0.5824, 0.4663, 0.7293], ["O", 0.2097, 0.1876, 0.8102], ["Ti", 0.3726, 0.3527, 0.9311], ["Ti", 0.1261, 0.1127, 0.7075], ["O", 0.3163, 0.0249, 0.7957], ["N", 0.1565, 0.8448, 0.9555], ["O", 0.5948, 0.9385, 0.7401], ["Nb", 0.1561, 0.434, 0.7731], ["Ti", 0.1101, 0.674, 0.865], ["N", 0.1149, 0.7819, 0.6821], ["Ti", 0.2219, 0.5042, 0.9356], ["N", 0.8034, 0.9706, 0.8964], ["Ti", 0.9771, 0.6314, 0.7827], ["O", 0.3363, 0.171, 0.9575], ["O", 0.6875, 0.42, 0.8496], ["N", 0.2649, 0.3809, 0.8573], ["Ti", 0.4062, 0.5338, 0.8351], ["O", 0.4052, 0.2083, 0.8493], ["N", 0.0757, 0.9632, 0.7354], ["Ti", 0.672, 0.1737, 0.702], ["Ti", 0.1541, 0.0233, 0.9348], ["O", 0.1039, 0.5215, 0.8546], ["N", 0.7927, 0.659, 0.6809], ["O", 0.4901, 0.6639, 0.7283], ["O", 0.5736, 0.1916, 0.7363], ["O", 0.7335, 0.1257, 0.7862], ["O", 0.941, 0.6402, 0.8821], ["Ti", 0.7409, 0.7887, 0.817], ["O", 0.2204, 0.3627, 0.9588], ["O", 0.0371, 0.3227, 0.8177], ["O", 0.084, 0.8446, 0.7826], ["O", 0.0386, 0.7046, 0.8265], ["Ti", 0.9877, 0.3402, 0.7056], ["N", 0.0207, 0.0335, 0.9579], ["Nb", 0.9666, 0.7849, 0.7042], ["O", 0.4218, 0.6918, 0.8531], ["Ti", 0.8437, 0.0023, 0.9404], ["Ti", 0.3065, 0.8474, 0.9349], ["O", 0.539, 0.9947, 0.6828], ["O", 0.8728, 0.2446, 0.8797], ["O", 0.3434, 0.1768, 0.7493], ["Ti", 0.9596, 0.9564, 0.8776], ["O", 0.0874, 0.3968, 0.9065], ["O", 0.0316, 0.473, 0.9564], ["Ti", 0.2411, 0.9641, 0.7551], ["Ti", 0.7126, 0.2599, 0.769], ["Ti", 0.3881, 0.2289, 0.7909], ["O", 0.6863, 0.6129, 0.9032], ["O", 0.0218, 0.187, 0.7132], ["O", 0.5796, 0.0904, 0.8521], ["O", 0.319, 0.6841, 0.9563], ["N", 0.3281, 0.6835, 0.6863], ["N", 0.6149, 0.2865, 0.6831], ["N", 0.8484, 0.639, 0.9557], ["O", 0.1275, 0.9805, 0.8509], ["O", 0.5422, 0.8881, 0.8881], ["N", 0.8446, 0.1713, 0.9519], ["O", 0.0297, 0.1396, 0.8546], ["Ti", 0.2358, 0.2019, 0.8602], ["N", 0.574, 0.2645, 0.7952], ["Ti", 0.6629, 0.4525, 0.8064], ["O", 0.0041, 0.4841, 0.6812], ["O", 0.2095, 0.1703, 0.9034], ["Ti", 0.179, 0.8983, 0.8236], ["Ti", 0.7014, 0.0761, 0.8818], ["O", 0.342, 0.0047, 0.9131], ["Ti", 0.911, 0.3358, 0.9262], ["N", 0.3253, 0.5478, 0.7956], ["Nb", 0.166, 0.6868, 0.7151], ["Ti", 0.472, 0.8822, 0.8442], ["Ti", 0.3156, 0.5115, 0.7052], ["Ti", 0.06, 0.3374, 0.8607], ["O", 0.8297, 0.1988, 0.679], ["N", 0.2949, 0.8466, 0.7369], ["N", 0.8865, 0.9594, 0.7929], ["Ti", 0.9184, 0.8519, 0.7657], ["O", 0.1841, 0.3771, 0.6795], ["O", 0.6368, 0.8052, 0.6825], ["N", 0.6686, 0.8998, 0.8371], ["O", 0.7021, 0.8598, 0.9593], ["O", 0.3178, 0.1908, 0.6875], ["Ti", 0.6498, 0.6424, 0.706], ["Nb", 0.6833, 0.4848, 0.9367], ["Ti", 0.5601, 0.2486, 0.8705], ["O", 0.4742, 0.5123, 0.6814], ["O", 0.4697, 0.9914, 0.959], ["Ti", 0.9997, 0.7148, 0.9259], ["O", 0.8194, 0.4305, 0.9182], ["N", 0.4872, 0.4387, 0.7966], ["Ti", 0.4938, 0.2893, 0.7144], ["N", 0.0133, 0.8773, 0.9097], ["O", 0.8127, 0.6773, 0.7914], ["N", 0.5236, 0.4711, 0.9578], ["O", 0.3108, 0.4222, 0.7447], ["O", 0.602, 0.7453, 0.7841], ["Ti", 0.4979, 0.1535, 0.935], ["O", 0.8142, 0.4502, 0.7831], ["Ti", 0.5084, 0.8281, 0.706], ["O", 0.2802, 0.8433, 0.8496], ["O", 0.0601, 0.2363, 0.7688], ["N", 0.5098, 0.3134, 0.908], ["Ti", 0.6424, 0.7941, 0.8728]]}, "definitions": "The barrier for holes is the channel's valence edge less the insulator's, and that for electrons is the insulator's conduction edge less the channel's. By our own rule, the glass's valence edge passes over one filled level for every 20 anions, which in oxides usually puts it 0.2 to 0.7 eV under the highest, and with nitrogen can put it further. Its conduction edge passes over up to as many empty levels that are spread over fewer than ten atoms.", "run_times": ["r²SCAN and HSE06 on the channel's crystal (4 atoms): 11 s on 16 vCPUs (Intel Xeon).", "melt, quench and vibrations of the glass with PET-MAD, 6 runs (106 atoms): 1,038 to 2,767 s each on 4 vCPUs (AMD EPYC, Intel Xeon).", "r²SCAN relaxation of the glass in the DFT code, 6 runs (106 atoms): 136 to 566 s each on 16 vCPUs (AMD EPYC, Intel Xeon).", "levels of the glass in the DFT code, once with HSE06 and twice with dielectric-dependent PBE0, 6 runs (106 atoms): 276 to 607 s each on 16 vCPUs (AMD EPYC, Intel Xeon).", "melt and quench of the insulator on the channel with PET-MAD, 10 runs (287 atoms): 681 to 1,826 s each on 16 vCPUs (AMD EPYC, Intel Xeon).", "r²SCAN relaxation of the stack in the DFT code, 10 runs (377 atoms): 422 to 1,109 s each on 16 vCPUs (AMD EPYC, Intel Xeon)."]}